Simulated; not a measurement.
{"formula": "BaYTe2F", "space_group": "P4/mmm", "property": "relaxed structure and formation energy", "method": {"name": "r²SCAN+rVV10", "program": "dft"}, "notes": ["A learned potential took the relaxation's first steps, and DFT finished it. No distortion of lower symmetry was looked for, except any that an order of spins or orbitals brings, so the crystal may be unstable against one.", "The values with spin–orbit coupling rest on a further run, with no atom moved. All the others leave it out.", "The hull is built from a list of measured and predicted phases of these elements, in the same method. Most of those were relaxed by a learned potential and then loosely by DFT, which in a few left the potential's cell as it was.", "In our tests the cohesive energies of 22 transition metals missed by 0.4 eV per atom on average, and a compound carries its elements' errors in proportion.", "Our list of phases has no other structure of this formula, so none was compared.", "Without spin–orbit coupling, a narrow gap in r²SCAN+rVV10 of a compound of Sb, Te, Hg or Tl can be too wide as well as too narrow."], "values": {"formation_energy_eV_per_atom": -2.556, "energy_above_hull_meV_per_atom": 82, "cohesive_energy_eV_per_atom": 5.05, "band_gap_eV": 1.12, "gap_is_direct": true, "least_direct_gap_eV": 1.12, "density_g_per_cm3": 5.29, "volume_Å3_per_atom": 31.44, "magnetic_order": "none", "formation_energy_with_spin_orbit_eV_per_atom": -2.55, "band_gap_with_spin_orbit_eV": 1.1, "least_direct_gap_with_spin_orbit_eV": 1.1, "dimensions_of_bonding": 3, "is_polar": false, "nearest_neighbours_Å": {"Y–F": 2.18, "Y–Te": 3.0, "Ba–Te": 3.71}, "neighbours": {"Ba": "8 Te at 3.71 Å [BaTe₈ cube]", "Y": "2 F at 2.18 Å (180° apart) and 4 Te at 3.00 Å [YF₂Te₄ octahedron]", "Te": "2 Y at 3.00 Å (180° apart) and 4 Ba at 3.71 Å", "F": "2 Y at 2.18 Å (180° apart)"}, "lowest_mixture_of_other_formulas": [{"formula": "BaY2Te4", "space_group": "Pnma", "share_of_atoms": 0.467, "formation_energy_eV_per_atom": -1.85, "structure_is_from": "the Materials Project"}, {"formula": "BaTe", "space_group": "Fm-3m", "share_of_atoms": 0.267, "formation_energy_eV_per_atom": -2.114, "structure_is_from": "the Materials Project"}, {"formula": "YF3", "space_group": "Pnma", "share_of_atoms": 0.267, "formation_energy_eV_per_atom": -4.542, "structure_is_from": "the Materials Project"}], "energy_above_that_mixture_meV_per_atom": 82}, "structure": {"cell": {"a": 6, "c": 4.368}, "sites": [["Ba", "1a", 0, 0, 0], ["Y", "1d", 0.5, 0.5, 0.5], ["Te", "2e", 0, 0.5, 0.5], ["F", "1c", 0.5, 0.5, 0]], "relaxed_in": "r²SCAN+rVV10", "before_relaxation": {"source": "a calculated one from the Alexandria database", "space_group": "P4/mmm", "cell": {"a": 6.047, "c": 4.432}, "sites": [["Ba", "1a", 0, 0, 0], ["Y", "1d", 0.5, 0.5, 0.5], ["Te", "2e", 0, 0.5, 0.5], ["F", "1c", 0.5, 0.5, 0]]}}, "notes_on_the_results": {"notes": ["Through its 8 Te, Ba shares faces with 2 Ba, edges with 4 Ba and 8 Y, and corners with 8 Ba. Through its 4 Te and 2 F, Y shares edges with 8 Ba, and corners with 6 Y (Y–F/Te–Y 180°).", "The formation energy is relative to bcc Ba, hcp Y (ferromagnetic in r²SCAN+rVV10, unlike the real metal; the moments lower that metal by about 40 meV per Y atom), trigonal Te and F₂ molecules.", "No moments survive from a start with parallel spins.", "The band gap is direct, at Γ."], "on_the_method": {"known_error": "On compounds with a large volume per atom in our tests, it missed measured formation enthalpies by 0.06 eV per atom and volumes by 1.7% on average. Its competing phases and elements may have used any of our builds. Put on one zero, their energies agreed within 0.13 meV per atom in nine of ten, but about one magnetic run in fifty ended in another state."}}, "run_times": {"relaxation_and_ground_state": ["The learned potential PET-MAD, first guess at the structure, which DFT may not use (5 atoms): 14 s on 4 vCPUs (Intel Xeon).", "r²SCAN+rVV10 single point, 3 runs (5 atoms): from 6 s (48 k-points) to 9 s (54 k-points, spin-polarised) on 4 vCPUs (AMD EPYC), summing to 23 s.", "r²SCAN+rVV10 relaxation (5 atoms, 54 k-points, 5 steps): 9 s on 4 vCPUs (AMD EPYC).", "r²SCAN+rVV10 single point with band energies, 2 runs (5 atoms, 54 k-points): 6 s (bands at 8 k-points) and 10 s (bands at 57 k-points) on 4 vCPUs (AMD EPYC).", "r²SCAN+rVV10+SOC single point with band energies (5 atoms, 48 k-points, bands at 11 k-points): 11 s on 4 vCPUs (AMD EPYC).", "Together these used 4.9 vCPU-minutes."]}}